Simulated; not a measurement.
{"title": "Dissociative adsorption, on bare α-Al₂O₃(0001): BCl₃ dissociates at its bond to Cl", "sort": "dissociative adsorption", "process": "Steps of this sort occur in chemical vapour and atomic layer deposition. These molecules and this surface are one of many combinations that were calculated for comparison, and need not be a working process.", "equation": "BCl₃ → BCl₂* + Cl*", "notation": "A star marks what is bound to the surface.", "surface": "bare α-Al₂O₃(0001)", "molecules": ["BCl₃, boron trichloride"], "series": [{"series": "on several surfaces: BCl₃ dissociates at its bond to Cl", "what_changes": "the surface", "here": "bare α-Al₂O₃(0001)"}, {"series": "on bare α-Al₂O₃(0001): MCl₃ dissociates at its bond to Cl", "what_changes": "the central atom M", "here": "B"}], "method": {"slab": "The slab was cut from the bulk crystal, with 4 Al–O₃–Al layers, of which the lowest is held. Its back is bare and relaxed. The cell has r²SCAN+rVV10's own lattice constants. For this record DFT relaxed all but the 35 held atoms of the slab's 140 (Al₅₆O₈₄), in a periodic cell of 12.58 by 12.58 Å at 120° (1.37 nm²) that is 22.5 Å high.", "dft": "Plane-wave PAW DFT in our DFT code, with a cutoff of 540 eV (around which the plane waves fade out), the Γ point alone, Gaussian smearing of 0.01 eV and a dipole correction. Each gas is one molecule in a box, at the same cutoff. Structures were converged on r²SCAN+rVV10's own forces, to 0.03 eV/Å unless a doubt says otherwise, by our optimiser, in which a learned potential only chooses the next point. Each energy is then a single point with a search for lower electronic states, magnetic ones included. The values in HSE06-D3(BJ), rev-vdW-DF2, RPBE and ωB97M-V are such single points on r²SCAN+rVV10's structures, and not those methods' own minima or saddles. RPBE has no dispersion term, so can put a state that dispersion binds, as it does a large adsorbed molecule, far too high. The values on a finer k-mesh are single points on the same structures. VASP 6.6.1 repeated r²SCAN+rVV10's single points, with its own PAW datasets and a cutoff of 600 eV.", "search": "Paths were searched with the potential PET-MAD (PET-MAD-S 1.6, learned from r²SCAN without spin), with D3(BJ) added. From 6 choices of reacting atoms it relaxed 190 poses with the bonds half made, tried to climb from 6 of them to saddles, and drove the bonds from 20 other starts, and found 24 paths, repeats included. The choices were of these sorts: with the molecule's B brought to an O atom bonded to three Al, and its Cl to an Al atom bonded to three O, across the bond between those; with the molecule's B brought to an O atom bonded to three Al, and its Cl to an Al atom bonded to three O. A second learned potential made 129 further searches for saddles and relaxed 200 poses of the adsorbed gas. 5 of the lowest paths were then tried in DFT. The record gives one that runs downhill from the gas if there is one, and otherwise the lowest, preferring those without side reactions. Each saddle has a negative curvature in DFT, and was followed down on both sides. A lower path, or another reaction altogether, may exist. Any barrier between the gas and the path's start wasn't searched for in DFT.", "zero_point_terms": "They are harmonic, from the vibrations of 10 atoms at and around the reacting bonds, with all the others held. Each is for r²SCAN+rVV10's own states, and needn't suit a method whose value is between others.", "warnings": "The optimiser's points go through the program's interface for dynamics, which can warn of a trajectory's energy whenever the search jumps to an unrelated structure. A real change of electronic state at a given structure shows against its single point, and is then listed as a doubt."}, "known_errors": ["This sort of step missed our check against measurements. Against 2 measured activation energies of water's and methanol's sticking on Si(001), with zero-point terms added, r²SCAN+rVV10 was off by 0.45 eV on average (123% of their mean size), and too low in each. On the same structures the error was 0.27 eV (74%) in HSE06-D3(BJ), 0.33 eV (92%) in rev-vdW-DF2, 0.15 eV (40%) in RPBE. An apparent activation energy of sticking is only a rough measure of the saddle's energy from the gas. No precursor was checked.", "In 97 random steps of this kind, searched with one potential, a second search with twice the tries found a path more than 0.1 eV lower, or one with no barrier, in 16, where barriers averaged 0.9 eV. Three slower ones hadn't ended, and neither search can find a mechanism that wasn't among its routes.", "On our structures, mostly of non-metals, VASP's single points repeated 133 of r²SCAN+rVV10's barriers to 0.008 eV on average (1% of their mean size), and 159 reaction energies to 0.012 eV (1%). A finer k-mesh moved such values by under 0.01 eV on average (under 1%), and by 0.17 eV at most.", "Energies are electronic ones, extrapolated to no smearing, with no zero-point, thermal or entropy terms and no spin–orbit coupling. They hold for this slab and coverage, and the slab's size wasn't varied for this case."], "reacting_bonds": {"site_and_mechanism": "with the molecule's B brought to an O atom bonded to three Al, and its Cl to an Al atom bonded to three O, across the bond between those", "bonds_to_form": ["B141–O125", "Cl142–Al138"], "bonds_to_break": ["B141–Cl142"], "bonds_free_to_break_or_stay": ["O125–Al138"]}, "outcome": "One saddle was found on the path.", "values": [{"quantity": "barrier", "definition": "The energy of the saddle less that of the path's start.", "eV": {"r²SCAN+rVV10": 0.07, "HSE06-D3(BJ)": 0.1, "rev-vdW-DF2": 0.08, "RPBE": 0.02, "ωB97M-V": 0.07, "r²SCAN+rVV10 on a finer k-mesh": 0.07, "r²SCAN+rVV10 in VASP": 0.06}, "agreement": "The slab's 4 methods with dispersion span 0.03 eV.", "zero_point_term_to_add_eV": {"r²SCAN+rVV10": -0.01}}, {"quantity": "saddle's energy from the gas", "definition": "The energy of the saddle less that of the reactants apart. It's negative where the saddle lies below the gas's level.", "eV": {"r²SCAN+rVV10": -2.01, "HSE06-D3(BJ)": -2.03, "rev-vdW-DF2": -1.86, "RPBE": -0.95, "ωB97M-V": -2.02, "r²SCAN+rVV10 on a finer k-mesh": -2.01, "r²SCAN+rVV10 in VASP": -2.0}, "agreement": "The slab's 4 methods with dispersion agree on the sign, and span 0.17 eV, or 8% of r²SCAN+rVV10's value. RPBE, without dispersion, has the same sign as r²SCAN+rVV10.", "zero_point_term_to_add_eV": {"r²SCAN+rVV10": 0.0}}, {"quantity": "reverse barrier", "definition": "The energy of the saddle less that of the path's end.", "eV": {"r²SCAN+rVV10": 0.15, "HSE06-D3(BJ)": 0.15, "rev-vdW-DF2": 0.18, "RPBE": 0.44, "ωB97M-V": 0.17, "r²SCAN+rVV10 on a finer k-mesh": 0.15, "r²SCAN+rVV10 in VASP": 0.16}, "agreement": "The slab's 4 methods with dispersion span 0.03 eV, or 20% of r²SCAN+rVV10's value.", "zero_point_term_to_add_eV": {"r²SCAN+rVV10": -0.01}}, {"quantity": "adsorption energy", "definition": "The energy of the path's start less that of the reactants apart. It's negative where the gas binds. In that state O125–B141 formed already, though none of the step's bonds has parted. The value includes a change of the surface's own, in which Al104–O125 parted. Only places near the reacting sites were searched.", "eV": {"r²SCAN+rVV10": -2.08, "HSE06-D3(BJ)": -2.13, "rev-vdW-DF2": -1.94, "RPBE": -0.97, "ωB97M-V": -2.09, "r²SCAN+rVV10 on a finer k-mesh": -2.08, "r²SCAN+rVV10 in VASP": -2.05}, "agreement": "The slab's 4 methods with dispersion agree on the sign, and span 0.19 eV, or 9% of r²SCAN+rVV10's value. RPBE, without dispersion, has the same sign as r²SCAN+rVV10.", "zero_point_term_to_add_eV": {"r²SCAN+rVV10": 0.02}}, {"quantity": "reaction energy", "definition": "The energy of the path's end less that of the reactants apart. It's negative where the step releases energy. The product is the minimum in which this path ends, and may not be the lowest.", "eV": {"r²SCAN+rVV10": -2.16, "HSE06-D3(BJ)": -2.19, "rev-vdW-DF2": -2.04, "RPBE": -1.39, "ωB97M-V": -2.19, "r²SCAN+rVV10 on a finer k-mesh": -2.16, "r²SCAN+rVV10 in VASP": -2.16}, "agreement": "The slab's 4 methods with dispersion agree on the sign, and span 0.15 eV, or 7% of r²SCAN+rVV10's value. RPBE, without dispersion, has the same sign as r²SCAN+rVV10.", "zero_point_term_to_add_eV": {"r²SCAN+rVV10": 0.02}}, {"quantity": "reaction energy to the lowest product found", "definition": "The same equation's energy, to the lowest product of a separate search over sites and conformers, which a learned potential proposed and DFT relaxed. No path to that product was calculated. Its route or site, before it relaxed: with the molecule's B brought to an O atom bonded to three Al, and its Cl to an Al atom bonded to three O. In it O125 is bonded to B141, Al138 and Al111; Al134 is bonded to O121, O113, O132 and Cl142; B141 is bonded to O125, Cl144 and Cl143; Cl142 is bonded to Al134. It's the lower of the two in r²SCAN+rVV10, but in RPBE the product of the plain reaction energy lies lower.", "eV": {"r²SCAN+rVV10": -2.32, "HSE06-D3(BJ)": -2.38, "rev-vdW-DF2": -2.13, "RPBE": -1.32, "ωB97M-V": -2.35, "r²SCAN+rVV10 on a finer k-mesh": -2.32, "r²SCAN+rVV10 in VASP": -2.32}, "agreement": "The slab's 4 methods with dispersion agree on the sign, and span 0.25 eV, or 11% of r²SCAN+rVV10's value. RPBE, without dispersion, has the same sign as r²SCAN+rVV10."}], "rate_constants": {"about": "log₁₀ of rates in s⁻¹ over one saddle at one site, by harmonic transition-state theory. Each takes its method's energies, and r²SCAN+rVV10's quantum vibrations of the atoms that the zero-point terms cover, with those under 50 cm⁻¹ raised to that. The spread is that of the methods with dispersion. It isn't the whole error, since tunnelling, other paths, anharmonic motion and the other atoms' entropy are left out. None is given where a barrier is too low for the theory, or from a molecule that the method binds by under 3kT. They haven't been checked against measurements, and aren't rates of growth or etching.", "tables": [{"of": "From the path's start over the saddle. The molecule can desorb instead, so this doesn't rank gases by how readily they react.", "rates": [{"celsius": 100, "log10_per_second": {"r²SCAN+rVV10": 12.0, "HSE06-D3(BJ)": 11.6, "rev-vdW-DF2": 11.9, "RPBE": null, "ωB97M-V": null}}, {"celsius": 200, "log10_per_second": {"r²SCAN+rVV10": null, "HSE06-D3(BJ)": 11.9, "rev-vdW-DF2": null, "RPBE": null, "ωB97M-V": null}}, {"celsius": 300, "log10_per_second": {"r²SCAN+rVV10": null, "HSE06-D3(BJ)": 12.1, "rev-vdW-DF2": null, "RPBE": null, "ωB97M-V": null}}, {"celsius": 400, "log10_per_second": {"r²SCAN+rVV10": null, "HSE06-D3(BJ)": 12.2, "rev-vdW-DF2": null, "RPBE": null, "ωB97M-V": null}}]}, {"of": "Backwards from the path's end over the saddle.", "rates": [{"celsius": 100, "log10_per_second": {"r²SCAN+rVV10": 10.0, "HSE06-D3(BJ)": 10.0, "rev-vdW-DF2": 9.6, "RPBE": 6.1, "ωB97M-V": 9.7}, "spread_in_decades": 0.4}, {"celsius": 200, "log10_per_second": {"r²SCAN+rVV10": 10.4, "HSE06-D3(BJ)": 10.4, "rev-vdW-DF2": 10.1, "RPBE": 7.3, "ωB97M-V": 10.2}, "spread_in_decades": 0.3}, {"celsius": 300, "log10_per_second": {"r²SCAN+rVV10": 10.6, "HSE06-D3(BJ)": 10.6, "rev-vdW-DF2": 10.4, "RPBE": 8.1, "ωB97M-V": 10.5}, "spread_in_decades": 0.2}, {"celsius": 400, "log10_per_second": {"r²SCAN+rVV10": 10.8, "HSE06-D3(BJ)": 10.8, "rev-vdW-DF2": 10.6, "RPBE": 8.7, "ωB97M-V": 10.7}, "spread_in_decades": 0.2}]}]}, "notes": ["In the potential, 2 of the 24 paths that were found reached the product with no saddle."], "states": {"about": "All of these are r²SCAN+rVV10's, unless a key names another method. An atom's number is its place in the cell, and a bonded neighbour is any atom within about 1.3 times the sum of the covalent radii, which at a saddle can be a mere contact. Energies count from the surface before the step, with any arriving gas far away. An imaginary wavenumber is from DFT's curvature along a direction that the optimiser's model gave, so its size is a lower limit. Stiff vibrations are the harmonic ones above 1300 cm⁻¹, of the atoms around the reacting bonds alone. A slab's gap and edges are those of the whole thin slab at its k-points, surface states and underside included, so they aren't the material's own. Where a molecule has no bound empty level, its LUMO is a state of its box. The dipole is the whole cell's, and is positive where its positive end is on top.", "in_order": [{"state": "the surface before the step", "is": "a minimum", "lengths_Å": {"O125–Al138": 1.69}, "bonded_neighbours_Å": {"O125": "Al138 1.69, Al111 1.80, Al104 1.89", "Al138": "O129 1.69, O125 1.69, O117 1.69"}, "bader_charges_e": {"O125": -1.71, "Al138": 2.55}, "gap_eV": {"r²SCAN+rVV10": 5.37, "HSE06-D3(BJ)": 6.18}, "band_edges_from_the_vacuum_eV": {"r²SCAN+rVV10": {"highest_filled": -6.65, "lowest_empty": -1.28}, "HSE06-D3(BJ)": {"highest_filled": -7.37, "lowest_empty": -1.19}}, "dipole_e_Å": 0.01}, {"state": "the arriving gas", "is": "a molecule of BCl₃", "lengths_Å": {"B141–Cl142": 1.74}, "bonded_neighbours_Å": {"B141": "Cl142 1.74, Cl143 1.74, Cl144 1.74", "Cl142": "B141 1.74"}, "bader_charges_e": {"B141": 2.12, "Cl142": -0.71}, "homo_lumo_gap_eV": {"r²SCAN+rVV10": 5.6, "HSE06-D3(BJ)": 6.52}}, {"state": "the path's start", "is": "a minimum", "energy_eV": -2.08, "lengths_Å": {"B141–O125": 1.39, "Cl142–Al138": 2.32, "B141–Cl142": 2.0, "O125–Al138": 1.83}, "bonded_neighbours_Å": {"O125": "B141 1.39, Al138 1.83, Al111 1.99", "Al138": "O129 1.70, O117 1.70, O125 1.83, Cl142 2.32", "B141": "O125 1.39, Cl143 1.92, Cl144 1.92, Cl142 2.00", "Cl142": "B141 2.00, Al138 2.32"}, "bader_charges_e": {"O125": -1.7, "Al138": 2.56, "B141": 2.13, "Cl142": -0.72, "sum over the atoms from the gas": -0.05}, "gap_eV": {"r²SCAN+rVV10": 5.05, "HSE06-D3(BJ)": 5.99}, "dipole_e_Å": -0.05, "other_bonds_since_the_reactants": "Al136–Cl143 and Al139–Cl144 formed, and Al104–O125 parted"}, {"state": "the saddle", "is": "a saddle", "energy_eV": -2.01, "lengths_Å": {"B141–O125": 1.36, "Cl142–Al138": 2.19, "B141–Cl142": 2.45, "O125–Al138": 1.86}, "angles_deg": {"Cl142–B141–O125": 90, "Al138–O125–B141": 109, "B141–Cl142–Al138": 69, "O125–Al138–Cl142": 87}, "imaginary_wavenumber_per_cm": 123, "bonded_neighbours_Å": {"O125": "B141 1.36, Al138 1.86, Al111 2.03", "Al138": "O117 1.71, O129 1.71, O125 1.86, Cl142 2.19", "B141": "O125 1.36, Cl143 1.81, Cl144 1.88", "Cl142": "Al138 2.19"}, "bader_charges_e": {"O125": -1.71, "Al138": 2.56, "B141": 2.18, "Cl142": -0.75, "sum over the atoms from the gas": -0.04}, "gap_eV": {"r²SCAN+rVV10": 4.79, "HSE06-D3(BJ)": 5.79}, "dipole_e_Å": -0.22, "other_bonds_since_the_reactants": "Al139–Cl144 formed, and Al104–O125 parted"}, {"state": "the path's end", "is": "a minimum", "energy_eV": -2.16, "lengths_Å": {"B141–O125": 1.31, "Cl142–Al138": 2.13, "B141–Cl142": 3.39, "O125–Al138": 1.88}, "stiff_vibrations_per_cm": [1417], "bonded_neighbours_Å": {"O125": "B141 1.31, Al138 1.88", "Al138": "O129 1.73, O117 1.73, O125 1.88, Cl142 2.13", "B141": "O125 1.31, Cl143 1.75, Cl144 1.90", "Cl142": "Al138 2.13"}, "bader_charges_e": {"O125": -1.66, "Al138": 2.56, "B141": 2.23, "Cl142": -0.85, "sum over the atoms from the gas": -0.09}, "gap_eV": {"r²SCAN+rVV10": 4.79, "HSE06-D3(BJ)": 5.78}, "dipole_e_Å": -0.43, "other_bonds_since_the_reactants": "Al139–Cl144 formed, and Al104–O125 and Al111–O125 parted"}]}, "structures": {"about": "Positions in Å of the reacting groups and the atoms that hold them, with the vacuum along +z. The slab is periodic in its plane, so two bonded atoms may be printed a cell apart. The minima and saddles are r²SCAN+rVV10's.", "the path's start": "Al111 8.01 1.55 11.69; O117 11.37 -1.08 12.62; O125 9.22 1.06 13.19; O129 8.57 -1.59 12.63; Al136 5.41 1.04 13.02; Al138 9.85 -0.66 13.24; Al139 8.99 4.10 13.01; B141 8.82 1.34 14.49; Cl142 9.82 -0.08 15.48; Cl143 7.03 1.17 15.14; Cl144 9.36 3.06 15.17", "the saddle": "Al111 8.02 1.54 11.71; O117 11.36 -1.08 12.58; O125 9.26 1.04 13.23; O129 8.59 -1.58 12.64; Al136 5.36 1.03 12.90; Al138 9.88 -0.71 13.35; Al139 9.00 4.11 13.00; B141 8.83 1.44 14.46; Cl142 10.10 -0.37 15.50; Cl143 7.26 1.08 15.27; Cl144 9.48 3.05 15.17", "the path's end": "Al111 7.98 1.56 11.66; O117 11.35 -1.08 12.58; O125 9.41 0.93 13.59; O129 8.60 -1.58 12.62; Al136 5.36 1.02 12.82; Al138 9.90 -0.88 13.51; Al139 9.00 4.11 13.01; B141 8.79 1.50 14.60; Cl142 10.18 -1.44 15.55; Cl143 7.52 0.85 15.62; Cl144 9.26 3.24 15.19"}, "run_times": ["search for the step's paths with the learned potential PET-MAD and D3(BJ) (144 atoms): 3,991 s on 16 vCPUs (AMD EPYC).", "first guesses at the step's saddles with the learned potential PET-MAD and D3(BJ) (144 atoms): 465 s on 16 vCPUs (AMD EPYC).", "searches for saddles and their ends with a learned potential, and not DFT, 3 runs (144 atoms): 6 to 131 s each on one shared H100.", "relaxations with a learned potential, and not DFT, 2 runs (144 atoms): 18 to 51 s each on one shared H100.", "checks of the proposed structures with the learned potential PET-MAD and D3(BJ), 2 runs (144 atoms): 25 to 348 s each on 8 vCPUs (Intel Xeon).", "r²SCAN+rVV10 relaxation in our DFT code, with the learned potential PET-MAD choosing the steps, 8 runs (140 to 144 atoms): 41 to 164 s each on 16 vCPUs (AMD EPYC, Intel Xeon).", "r²SCAN+rVV10 single point in our DFT code, with a search for lower electronic states, 13 runs (140 to 144 atoms): 40 to 217 s each on 16 vCPUs (AMD EPYC, Intel Xeon, Intel Xeon 6975P-C).", "r²SCAN+rVV10 relaxation of a molecule in our DFT code, with the learned potential PET-MAD choosing the steps (4 atoms): 16 s on 8 vCPUs (AMD EPYC).", "r²SCAN+rVV10 single point of a molecule in our DFT code, with a search for lower electronic states, 2 runs (4 atoms): 18 to 23 s each on 8 vCPUs (AMD EPYC).", "r²SCAN+rVV10 search for saddles and their ends in our DFT code, with the learned potential PET-MAD choosing the steps (144 atoms): 1,499 s on 16 vCPUs (AMD EPYC).", "search for the lowest product with the learned potential PET-MAD and D3(BJ) (144 atoms): 568 s on 16 vCPUs (AMD EPYC).", "rev-vdW-DF2 single point in our DFT code, with a search for lower electronic states, 2 runs (140 to 144 atoms): 50 to 76 s each on 16 vCPUs (AMD EPYC, AMD EPYC 9755).", "RPBE single point in our DFT code, with a search for lower electronic states, 2 runs (140 to 144 atoms): 32 to 35 s each on 16 vCPUs (AMD EPYC).", "HSE06-D3(BJ) single point in our DFT code, with a search for lower electronic states (144 atoms): 13 s on one H100.", "ωB97M-V single point in our DFT code, with a search for lower electronic states (144 atoms): 24 s on one H100.", "rev-vdW-DF2 single point of a molecule in our DFT code, with a search for lower electronic states (4 atoms): 18 s on 8 vCPUs (AMD EPYC).", "RPBE single point of a molecule in our DFT code, with a search for lower electronic states (4 atoms): 11 s on 8 vCPUs (Intel Xeon).", "HSE06-D3(BJ) single point of a molecule in our DFT code, with a search for lower electronic states (4 atoms): 24 s on 8 vCPUs (Intel Xeon).", "ωB97M-V single point of a molecule in our DFT code, with a search for lower electronic states (4 atoms): 57 s on 8 vCPUs (Intel Xeon).", "HSE06-D3(BJ) single point in our DFT code, with a search for lower electronic states (140 atoms): 11 s on one H200.", "ωB97M-V single point in our DFT code, with a search for lower electronic states (140 atoms): 18 s on one H200.", "rev-vdW-DF2 single points on 3 structures in our DFT code, with a search for lower electronic states (144 atoms): 195 s on 16 vCPUs (Intel Xeon Platinum 8488C).", "RPBE single points on 3 structures in our DFT code, with a search for lower electronic states (144 atoms): 123 s on 16 vCPUs (Intel Xeon).", "HSE06-D3(BJ) single points on 3 structures in our DFT code, with a search for lower electronic states (144 atoms): 596 s on 16 vCPUs (AMD EPYC).", "ωB97M-V single points on 3 structures in our DFT code, with a search for lower electronic states (144 atoms): 89 s on one H100.", "r²SCAN+rVV10 single points on 3 structures in our DFT code, with a search for lower electronic states (144 atoms): 603 s on 16 vCPUs (AMD EPYC 9755).", "r²SCAN+rVV10 force constants by finite differences in our DFT code, 4 runs (140 to 144 atoms): 334 to 1,396 s each on 16 vCPUs (AMD EPYC, Intel Xeon, Intel Xeon 6975P-C).", "r²SCAN+rVV10 force constants by finite differences in our DFT code (4 atoms): 77 s on 8 vCPUs (Intel Xeon)."]}